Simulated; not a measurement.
{"formula": "RbFe2S3", "space_group": "Cmcm", "property": "band gap and magnetic moments under pressure", "method": {"name": "r²SCAN, from cells of slightly less and more volume with the shape and atoms relaxed, at 0 K", "program": "dft", "known_error": "In our tests of r²SCAN on nine mostly stiff crystals without moments, the gap's dE/d ln V was on average 1.0 eV from the measured one and its dE/dP 7 meV per GPa, though a soft crystal's error per GPa can be many times that, and those tests say nothing of a magnet's slopes."}, "notes": ["The remaining notes are on the crystal's structure and ground state.", "r²SCAN can choose the wrong magnetic order, or give one to a crystal that really has none."], "caution": "Some of these results are doubtful; see the notes after them.", "values": {"gap_slope_with_pressure_meV_per_GPa": -28.3, "gap_slope_with_log_volume_eV": 0.48, "least_direct_gap_slope_with_log_volume_eV": 0.23, "log_moment_slope_with_log_volume": 0.18, "hydrostatic_bulk_modulus_GPa": 16.8}, "structure": {"cell": {"a": 9.218, "b": 11.472, "c": 5.496}, "sites": [["Rb", "4c", 0, 0.1707, 0.25], ["Fe", "8e", 0.3553, 0, 0], ["S", "4c", 0, 0.6134, 0.25], ["S", "8g", 0.2257, 0.8911, 0.25]], "relaxed_in": "r²SCAN", "starting_structure": "a measured one from the Crystallography Open Database"}, "ground_state": {"method": "r²SCAN", "program": "dft", "energy_above_hull_meV_per_atom": 0, "band_gap_eV": 1.38, "magnetic_order": "antiferromagnetic"}, "notes_on_the_results": {"notes": ["With 2% less and more volume (steps of 0.02 in ln V), and the shape and atoms relaxed, in the same magnetic order, the pressure changes by +0.36 and −0.31 GPa, which is a bulk modulus of 16.8 GPa. Each 1% of volume changes a by 0.26%, b by 0.62% and c by 0.12%.", "The r²SCAN gap changes by −10 meV when squeezed and by +9 meV when stretched, so dE/d ln V is 0.48 eV and dE/dP is −28.3 meV per GPa.", "The least direct gap changes by −5 meV when squeezed and by +4 meV when stretched, so its dE/d ln V is 0.23 eV and its dE/dP is −13.6 meV per GPa.", "The integral of the spin density's size, which is 1.17 μB per atom, changes by −0.37% when squeezed and by +0.35% when stretched, so d ln m/d ln V is 0.18.", "A slope of under 1 eV in the volume is within the method's error, so even its sign is unsure.", "The remaining notes are on the crystal's structure and ground state.", "Without a U, the gap in r²SCAN of a compound with moments on an open d shell can be several times too narrow."]}, "run_times": {"this_property": ["r²SCAN relaxation in a fixed cell, 9 runs (24 atoms, 64 k-points, spin-polarised): from 22 s (1 step) to 60 s (5 steps) on 16 vCPUs (AMD EPYC), summing to 5.7 min.", "r²SCAN single point with band energies, 3 runs (24 atoms, 64 k-points, bands at 36 k-points, spin-polarised): 32 to 40 s each on 16 vCPUs (AMD EPYC), summing to 1.8 min.", "Together these used 2.0 vCPU-hours."]}}